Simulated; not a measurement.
{"formula": "Sr2Rh5Zn12", "space_group": "R-3m", "property": "optical response and colour of a metal", "method": {"name": "r²SCAN", "program": "dft", "known_error": "In our tests on 21 metals, its reflectance near 633 nm missed the measured one by 4 percentage points in the median, but by 19 to 28 in copper, TiN and AuAl₂, and in an earlier test by 38 in VN."}, "notes": ["The spectrum is that of independent particles, without local fields or spin–orbit coupling. The free electrons' damping isn't calculated, but taken as 0.1 eV. The transitions between bands are smeared by 0.1 eV, and their lifetimes, which would smooth peaks and dips, are left out.", "A reflectance is a flat surface's at normal incidence, and the colour is that of its mirror reflection in daylight. They and ε are means over polarisations. The film is free-standing and has that mean ε, and the sunlight is AM1.5G. The sphere is far smaller than the wavelength, and a value for a range is a mean over photon energy. The dip is the lowest clear local minimum from 390 to 750 nm, and its place is only rough.", "The lowest plasmon is taken as the first energy at which ε₁ rises through zero with an ε₂ under 2, or under 5 if that zero is sharp. The strongest peak of energy loss can lie far higher. Over 8 eV ε₁ often grazes zero, so the plasmon can be many eV wide, and another zero could have counted. Its energy hasn't been tested against measurement."], "structure": {"cell": {"a": 9.106, "c": 13.115}, "sites": [["Sr", "6c", 0, 0, 0.3378], ["Rh", "6c", 0, 0, 0.0965], ["Rh", "9d", 0.5, 0, 0.5], ["Zn", "18f", 0.2808, 0, 0], ["Zn", "18h", 0.1576, 0.8424, 0.1806]], "relaxed_in": "r²SCAN", "starting_structure": "a calculated one from the Alexandria database"}, "values": {"unscreened_plasma_energy_of_free_electrons_eV": 2.61, "least_unscreened_plasma_energy_over_polarisations_eV": 2.48, "polarisation_of_plasmon_and_onset": "along c", "lowest_plasmon_eV": 12.43, "interband_onset_eV": null, "reflectance_percent": {"450 nm": 54, "550 nm": 54, "633 nm": 55, "650 nm": 57}, "permittivity_at_633_nm": {"ε1": -3.7, "ε2": 16}, "dip_in_reflectance": {"wavelength_nm": 580, "reflectance_percent": 53}, "interband_ε2": {"0.5 eV": 111, "0.75 eV": 57, "1 eV": 34, "1.25 eV": 30, "1.5 eV": 24, "2 eV": 16, "3 eV": 11, "5 eV": 5.4}, "plasmonic_quality_−ε1/ε2_at_633_nm": 0.23, "colour_CIELAB": {"L*": 79, "a*": -1, "b*": 0, "C*": 1}, "sunlight_absorbed_by_an_opaque_piece_percent": 38, "daylight_through_a_10_nm_film_percent": 26, "width_of_hyperbolic_range_eV": 0.0, "absorption_of_a_small_sphere_in_water_um2_per_um3": {"400 to 700 nm": 19, "700 to 1350 nm": 5.3}, "mean_interband_ε2_from_800_to_2500_nm": 46}, "ground_state": {"method": "r²SCAN", "program": "dft", "energy_above_hull_meV_per_atom": 66, "magnetic_order": "none"}, "notes_on_the_results": {"notes": ["The free electrons' plasma energy is 2.61 eV (2.5 across c and 2.9 along c). The plasmon is given for light polarised along c, where the crystal conducts best. With the transitions between bands, the lowest plasmon lies at 12.43 eV, where that polarisation's ε₁ rises through zero and ε₂, with the free electrons' part, is 1.2.", "For light polarised along c, the ε₂ of the transitions between bands is already over 1 at 0.3 eV, the lowest energy that is looked at, so no onset is given. A clear window, in which it stays under 1 just above the plasmon, is looked for only where the plasmon lies under 5 eV.", "At 633 nm, depending on the polarisation, it reflects 54% across c and 57% along c, a contrast of 3 points.", "The absorption of a small sphere of it in water has no strong, clear peak between 0.5 and 5 eV, but rises to 96 μm² per μm³ by 5 eV. The sphere's plasmon needs ε₁ near −3.5 and a small ε₂."]}, "run_times": {"this_property": ["r²SCAN single point with independent-particle optics (19 atoms, 200 k-points, 255 bands, k·p interpolation between the k-points): 3.9 min on 4 vCPUs (Intel Xeon)."]}}